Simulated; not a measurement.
{"formula": "CaNbSi2O7", "space_group": "C2", "property": "infrared spectrum", "method": {"name": "r²SCAN, from the harmonic vibrations at Γ and the Born charges, with those charges from Berry phases, and with the electronic permittivity in HSE06", "program": "dft", "known_error": "In our tests of r²SCAN on 200 measured infrared and Raman lines of 41 crystals, half of the frequencies were within 1.6% and nine in ten within 7%, soft ones worst, but no intensity was compared with a measurement; none of those tests was on a magnet."}, "notes": ["In our tests HSE06's electronic permittivity was 5% below the measured one in MnO, and 7 to 25% below PBEsol+U's in four oxides.", "By symmetry, the optical modes are 14A + 16B, seen in both Raman and infrared spectra.", "Only a few kinds of bond are examined in naming a mode's motion, so it may also stretch others.", "The lines are at their harmonic, transverse frequencies. Stability away from Γ wasn't calculated. Intensities are areas, averaged over directions and for a mole of the formula as it's written. A relative one has the largest as 100. Brackets give the direction of the field that is absorbed. Only the main shares of the kinetic energy are given.", "The remaining notes are on the crystal's structure and ground state.", "r²SCAN can choose the wrong magnetic order, or give one to a crystal that really has none."], "caution": "The crystal's structure or ground state is in some doubt; see the notes after the results.", "structure": {"cell": {"a": 6.786, "b": 8.62, "c": 4.635, "beta": 100.37}, "sites": [["Ca", "2a", 0, 0, 0], ["Nb", "2a", 0, 0.6116, 0], ["Si", "4c", 0.2139, 0.2865, 0.4191], ["O", "2b", 0, 0.2257, 0.5], ["O", "4c", 0.126, 0.7954, 0.2796], ["O", "4c", 0.189, 0.4469, 0.2357], ["O", "4c", 0.2271, 0.6457, 0.7896]], "relaxed_in": "r²SCAN", "starting_structure": "a calculated one from the Open Quantum Materials Database"}, "values": {"infrared_active_lines": 30, "strongest_line_cm-1": 938, "its_intensity_km_per_mol": 2302, "total_intensity_km_per_mol": 11193, "highest_polar_longitudinal_frequency_cm-1": 1101, "lines": [{"frequency_cm-1": 100, "symmetry": "B (⊥ b)", "relative_intensity": 4, "raman_active": true, "kinetic_energy": "Ca 79%"}, {"frequency_cm-1": 156, "symmetry": "B (⊥ b)", "relative_intensity": 0, "raman_active": true, "kinetic_energy": "O 75%", "motion": "bends Si₂O₇ groups"}, {"frequency_cm-1": 160, "symmetry": "A (∥ b)", "relative_intensity": 0, "raman_active": true, "kinetic_energy": "O 83%", "motion": "bends Si₂O₇ groups"}, {"frequency_cm-1": 178, "symmetry": "A (∥ b)", "relative_intensity": 3, "raman_active": true, "kinetic_energy": "O 64%, Ca 27%"}, {"frequency_cm-1": 203, "symmetry": "B (⊥ b)", "relative_intensity": 3, "raman_active": true, "kinetic_energy": "O 83%", "motion": "turns Si₂O₇ groups"}, {"frequency_cm-1": 216, "symmetry": "B (⊥ b)", "relative_intensity": 8, "raman_active": true, "kinetic_energy": "O 44%, Ca 43%"}, {"frequency_cm-1": 238, "symmetry": "A (∥ b)", "relative_intensity": 2, "raman_active": true, "kinetic_energy": "O 61%, Nb 24%"}, {"frequency_cm-1": 266, "symmetry": "B (⊥ b)", "relative_intensity": 19, "raman_active": true, "kinetic_energy": "O 45%, Nb 41%"}, {"frequency_cm-1": 277, "symmetry": "B (⊥ b)", "relative_intensity": 34, "raman_active": true, "kinetic_energy": "O 53%, Nb 31%"}, {"frequency_cm-1": 289, "symmetry": "A (∥ b)", "relative_intensity": 0, "raman_active": true, "kinetic_energy": "O 63%, Ca 24%"}, {"frequency_cm-1": 330, "symmetry": "A (∥ b)", "relative_intensity": 24, "raman_active": true, "kinetic_energy": "O 60%, Nb 19%"}, {"frequency_cm-1": 370, "symmetry": "A (∥ b)", "relative_intensity": 8, "raman_active": true, "kinetic_energy": "O 81%", "motion": "bends Si₂O₇ groups"}, {"frequency_cm-1": 371, "symmetry": "B (⊥ b)", "relative_intensity": 8, "raman_active": true, "kinetic_energy": "O 94%", "motion": "bends Si₂O₇ groups"}, {"frequency_cm-1": 376, "symmetry": "B (⊥ b)", "relative_intensity": 2, "raman_active": true, "kinetic_energy": "O 62%, Ca 21%"}, {"frequency_cm-1": 411, "symmetry": "B (⊥ b)", "relative_intensity": 5, "raman_active": true, "kinetic_energy": "O 63%, Si 29%", "motion": "bends Si₂O₇ groups"}, {"frequency_cm-1": 435, "symmetry": "B (⊥ b)", "relative_intensity": 32, "raman_active": true, "kinetic_energy": "O 76%, Si 16%", "motion": "bends Si₂O₇ groups"}, {"frequency_cm-1": 437, "symmetry": "A (∥ b)", "relative_intensity": 0, "raman_active": true, "kinetic_energy": "O 92%", "motion": "bends Si₂O₇ groups"}, {"frequency_cm-1": 475, "symmetry": "A (∥ b)", "relative_intensity": 2, "raman_active": true, "kinetic_energy": "O 60%, Si 34%", "motion": "bends Si₂O₇ groups"}, {"frequency_cm-1": 498, "symmetry": "B (⊥ b)", "relative_intensity": 0, "raman_active": true, "kinetic_energy": "O 61%, Si 31%", "motion": "bends Si₂O₇ groups"}, {"frequency_cm-1": 530, "symmetry": "A (∥ b)", "relative_intensity": 15, "raman_active": true, "kinetic_energy": "O 75%, Si 24%", "motion": "bends Si₂O₇ groups"}, {"frequency_cm-1": 558, "symmetry": "A (∥ b)", "relative_intensity": 0, "raman_active": true, "kinetic_energy": "O 75%, Si 24%", "motion": "bends Si₂O₇ groups"}, {"frequency_cm-1": 594, "symmetry": "B (⊥ b)", "relative_intensity": 26, "raman_active": true, "kinetic_energy": "O 67%, Si 24%", "motion": "bends Si₂O₇ groups"}, {"frequency_cm-1": 671, "symmetry": "A (∥ b)", "relative_intensity": 3, "raman_active": true, "kinetic_energy": "Si 59%, O 40%", "motion": "stretches Si–O symmetrically"}, {"frequency_cm-1": 832, "symmetry": "B (⊥ b)", "relative_intensity": 71, "raman_active": true, "kinetic_energy": "O 77%, Si 23%", "motion": "stretches Si–O"}, {"frequency_cm-1": 864, "symmetry": "A (∥ b)", "relative_intensity": 70, "raman_active": true, "kinetic_energy": "O 65%, Si 35%", "motion": "stretches Si–O antisymmetrically"}, {"frequency_cm-1": 914, "symmetry": "B (⊥ b)", "relative_intensity": 0, "raman_active": true, "kinetic_energy": "O 74%, Si 26%", "motion": "stretches Si–O"}, {"frequency_cm-1": 938, "symmetry": "B (⊥ b)", "relative_intensity": 100, "raman_active": true, "kinetic_energy": "O 58%, Si 42%", "motion": "stretches Si–O antisymmetrically"}, {"frequency_cm-1": 951, "symmetry": "A (∥ b)", "relative_intensity": 22, "raman_active": true, "kinetic_energy": "O 62%, Si 38%", "motion": "stretches Si–O antisymmetrically"}, {"frequency_cm-1": 979, "symmetry": "A (∥ b)", "relative_intensity": 2, "raman_active": true, "kinetic_energy": "O 80%, Si 20%", "motion": "stretches Si–O symmetrically"}, {"frequency_cm-1": 1023, "symmetry": "B (⊥ b)", "relative_intensity": 22, "raman_active": true, "kinetic_energy": "O 87%", "motion": "stretches Si–O antisymmetrically"}]}, "ground_state": {"method": "r²SCAN", "program": "dft", "energy_above_hull_meV_per_atom": 44, "magnetic_order": "ferromagnetic", "kind_of_order_is_decided_in_this_method": false}, "notes_on_the_results": {"notes": ["The Born charges, as means over directions and each element's atoms, are 2.48 for Ca, 4.98 for Nb, 3.70 for Si and −2.12 for O. A line's dipole needn't follow from the mean Born charges, since their principal values run from −3.78 to −1.12 for O.", "The remaining notes are on the crystal's structure and ground state.", "The magnetic order is undecided, since the lowest states are too close to rank with confidence.", "The gap depends on the order: in r²SCAN and on the same k-points, another state, with opposed spins and no net moment, has a gap that is 0.15 eV wider.", "Without a U, the gap in r²SCAN of a compound with moments on an open d shell can be several times too narrow."]}, "run_times": {"this_property": ["r²SCAN finite-difference Γ-point phonons with their ground state (11 atoms, 200 k-points, spin-polarised): 6.5 min on 16 vCPUs (Intel Xeon).", "r²SCAN single point with Berry-phase polarisation, 34 runs (11 atoms, 392 k-points, spin-polarised): 16 to 63 s each on 16 vCPUs (Intel Xeon), summing to 20 min.", "HSE06 single point (11 atoms, 75 k-points, spin-polarised): 41 s on 16 vCPUs (Intel Xeon).", "HSE06 DFPT permittivity and Born charges with their ground state (11 atoms, 75 k-points, further k-points of its own for the field's response, spin-polarised): 2.7 min on 32 vCPUs (Intel Xeon).", "Together these used 8.7 vCPU-hours."]}}